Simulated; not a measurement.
{"formula": "K2PuO2F4", "space_group": "C2/m", "property": "effective masses", "method": {"name": "r²SCAN without spin–orbit coupling or phonons, as the bare bands' conductivity masses, averaged over each edge's carriers at 300 K", "program": "The DFT code and BoltzTraP2 26.3.1"}, "notes": ["A carrier's mass is the harmonic mean over directions.", "The distance to the next band is the least at one k-point, among the states within 0.1 eV of the edge.", "A density-of-states mass is that of one band with both spins which would hold as many carriers.", "The moments are held in their order, which a real crystal may have lost at 300 K. Another order, even of nearly the same energy, can halve or double a heavy mass.", "Values are capped at 50 mₑ. A heavier mass is only rough, and the interpolation's noise can make it far too light.", "In reality an actinide's 5f bands are much changed by spin–orbit coupling and by correlation, which are left out, so the figures for any edge that is made of them are only a rough guide.", "Coordinates of k are in the reciprocal axes of the conventional cell.", "The remaining notes are on the crystal's structure and ground state.", "A partly filled 5f shell has several states in r²SCAN, and a calculation can end in one that is up to 0.1 eV per atom above the lowest, with another gap and another ranking of the magnetic orders.", "r²SCAN puts the filled 5f levels of plutonium too high and the empty ones too low, so the real gap may be much wider than r²SCAN's, as it was by 1.5 to 2 eV in our tests of three dioxides.", "r²SCAN can choose the wrong magnetic order, or give one to a crystal that really has none."], "caution": "Some of these results are doubtful; see the notes after them.", "values": {"electron_mass_mₑ": 44, "electron_masses_by_direction_mₑ": {"along b": 16, "along c": "over 50", "normal to the bc plane": "over 50"}, "electron_density_of_states_mass_mₑ": 21, "effective_density_of_conduction_states_at_300_K_per_cm3": 2.3e+21, "conduction_bottom_at": "zone-boundary point k = (0.5, 0.5, 0)", "distance_to_the_next_conduction_band_of_its_spin_eV": 0.23, "distance_to_the_conduction_bottom_of_the_other_spin_eV": 0.37, "hole_mass_mₑ": 46, "hole_masses_by_direction_mₑ": {"along b": 16, "along c": "over 50", "normal to the bc plane": "over 50"}, "hole_density_of_states_mass_mₑ": 20, "effective_density_of_valence_states_at_300_K_per_cm3": 2.3e+21, "valence_top_at": "zone-boundary point k = (1, 0, −0.5)", "distance_to_the_next_valence_band_of_its_spin_eV": 0.3, "distance_to_the_valence_top_of_the_other_spin_eV": 0.93}, "structure": {"cell": {"a": 10.261, "b": 6.321, "c": 4.498, "beta": 91.41}, "sites": [["K", "4i", 0.34, 0, 0.6978], ["Pu", "2a", 0, 0, 0], ["O", "4i", 0.127, 0, 0.2717], ["F", "8j", 0.1056, 0.262, 0.7903]], "relaxed_in": "r²SCAN", "starting_structure": "a calculated one from the Alexandria database"}, "ground_state": {"method": "r²SCAN", "program": "dft", "energy_above_hull_meV_per_atom": 17, "magnetic_order": "ferromagnetic", "kind_of_order_is_decided_in_this_method": false}, "notes_on_the_results": {"notes": ["Electrons, whose edge lies at the zone-boundary point k = (0.5, 0.5, 0): 15.8 mₑ along b, 260 along c and 7200 normal to the bc plane, with a harmonic mean of 44.5. Their density-of-states mass, that of one band with both spins which would hold as many carriers as all their valleys do, is 20.5 mₑ. At the edge's own wavevector, the next band of its spin lies 0.47 eV higher. Among the states within 0.1 eV of the edge, that vertical distance falls to about 0.23 eV. The other spin's edge lies about 0.37 eV higher.", "Holes, whose edge lies at the zone-boundary point k = (1, 0, −0.5): 16.4 mₑ along b, 300 along c and 9300 normal to the bc plane, with a harmonic mean of 46.5. Their density-of-states mass, that of one band with both spins which would hold as many carriers as all their valleys do, is 20.2 mₑ. At the edge's own wavevector, the next band of its spin lies 0.36 eV lower. Among the states within 0.1 eV of the edge, that vertical distance falls to about 0.30 eV. The other spin's edge lies about 0.93 eV lower.", "The gap of these bands, 1.63 eV, is well under HSE06's, 3.94, so their edges may be other states than the real ones, or have other shapes.", "The remaining notes are on the crystal's structure and ground state.", "The ground state's moments on plutonium are the spins alone, without the orbital moments that spin–orbit coupling brings. The real moments on plutonium, and their order, may be quite different, or they may vanish.", "The magnetic order is undecided, since the lowest states are too close to rank with confidence."], "on_the_method": {"known_error": "We have no test on magnets or on bands as narrow as its electrons' and holes', whose masses depend strongly on the functional, and whose real carriers often hop as small polarons."}}, "run_times": {"this_property": ["r²SCAN single point with band energies, 4 runs (9 atoms, 252 k-points, spin-polarised): from 16 s (bands at 105 k-points) to 32 s (bands at 320 k-points) on 16 vCPUs (Intel Xeon), summing to 98 s.", "BoltzTraP2, band interpolation and Boltzmann transport (9 atoms, 6 bands, 105 irreducible k-points): 4 s on 4 vCPUs (AMD EPYC).", "Together these used 26 vCPU-minutes."]}}